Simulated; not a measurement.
{"formula": "Ni6PdPt3", "space_group": "P2_1/m", "property": "orbital make-up of the electronic states", "method": {"name": "r²SCAN, with Löwdin's projections of the states", "program": "our DFT code", "known_error": "In our tests on 61 crystals, our DFT code and VASP agreed within 0.05 eV on a centre and 1 point on a share nine times in ten, but another choice of orbitals often changes a share by 10 to 60% of itself, and typically moves a centre by 0.1 eV, or by 0.3 for an early metal's d and 0.7 for a metal's p."}, "notes": ["Our DFT code projects the states on free atoms' orbitals, made orthogonal by Löwdin's method, and our own script averages over energy, so counts and shares are approximate.", "A shell's centre is the mean energy of the middle 80% of its filled states, over all its element's atoms, and its marks are the means around their 10% and 90% points. Its count includes its share of the bonds, so a formally empty shell has one too.", "Energies are from the Fermi level, and states are counted down to −12 eV. A shell may have gaps between its marks, so its centre is a mean and needn't be a level. Weight in a distant band can pull a mark far out, and the centre too.", "Densities of states are of both spins, and are converged to about 5%, except beside narrow peaks and in dips. Those at the Fermi level are averaged over about 0.1 eV, so beside a steep edge they take in its tail.", "The rest of the states lies in shells that aren't named, such as most elements' outer s, or in no orbital, as between the atoms. Most metals' empty p shells aren't projected on, so their neighbours' counts and shares take in part of that weight.", "These states are calculated without spin–orbit coupling, which would split Pt 5d.", "The remaining notes are on the crystal's structure and ground state.", "r²SCAN can give a metal moments that are too large, or that the real one lacks, and can choose the wrong order."], "structure": {"cell": {"a": 6.973, "b": 4.253, "c": 9.147, "beta": 110.54}, "sites": [["Ni", "2e", 0.0032, 0.25, 0.174], ["Ni", "2e", 0.0102, 0.25, 0.6722], ["Ni", "2e", 0.1985, 0.25, 0.9687], ["Ni", "2e", 0.3983, 0.25, 0.7656], ["Ni", "2e", 0.6126, 0.25, 0.5693], ["Ni", "2e", 0.8105, 0.25, 0.3707], ["Pd", "2e", 0.6102, 0.25, 0.0716], ["Pt", "2e", 0.1979, 0.25, 0.4731], ["Pt", "2e", 0.4162, 0.25, 0.2766], ["Pt", "2e", 0.8141, 0.25, 0.8685]], "relaxed_in": "r²SCAN", "starting_structure": "a calculated one from the Alexandria database"}, "values": {"filled_shells": {"Ni 3d": {"electrons_per_atom": 8.7, "centre_eV": -2.17, "lower_mark_eV": -4.4, "upper_mark_eV": -0.6}, "Pd 4d": {"electrons_per_atom": 9.3, "centre_eV": -3.29, "lower_mark_eV": -5.4, "upper_mark_eV": -0.9}, "Pt 5d": {"electrons_per_atom": 9.0, "centre_eV": -3.75, "lower_mark_eV": -5.9, "upper_mark_eV": -1.0}}, "states_at_the_fermi_level_per_eV_per_atom": 0.9, "mean_states_per_eV_per_atom_in_ranges_from_the_fermi_level": {"−1.5 to 0 eV": 1.73, "−0.3 to 0 eV": 0.94, "0 to 0.3 eV": 0.91, "0 to 1.5 eV": 0.65}, "shares_at_the_fermi_level_percent": {"Ni 3d": 68, "Pt 5d": 14, "Pd 4d": 7, "the rest": 12}, "states_at_the_fermi_level_per_eV_per_atom_of_its_element": {"Ni 3d": 1.02, "Pd 4d": 0.63, "Pt 5d": 0.42}}, "ground_state": {"method": "r²SCAN", "program": "our DFT code", "energy_above_hull_meV_per_atom": 49, "magnetic_order": "ferromagnetic"}, "notes_on_the_results": {"notes": ["Within 1.5 eV of the Fermi level the density of states, per eV and atom and averaged over about 0.1 eV, is highest (2.68) at −1.15 eV. Within 1.5 eV of the Fermi level it is lowest (0.27) at +1.20 eV."]}, "run_times": {"this_property": ["Our DFT code, r²SCAN single point with density of states (20 atoms, 192 k-points, 1,280-point k-mesh for the density of states, spin-polarised): 31 min on 16 vCPUs (Intel Xeon)."]}}